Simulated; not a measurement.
{"formula": "CaCuO(AsO4)", "space_group": "P2_12_12_1", "property": "refractive index and optical absorption", "method": {"name": "r²SCAN by independent particles, moved to HSE06's gap, without excitons, local fields, phonons or spin–orbit coupling", "program": "dft"}, "notes": ["The onsets share the error of HSE06's gap. In our one test on a compound with trivalent Cu, Ag or Au, the mixed-valent AgO, HSE06's gap was a few tenths of an eV narrower than the measured one, though it often overstates other metals' gaps between d levels.", "The remaining notes are on the crystal's structure and ground state.", "In our tests on oxides and fluorides of Cu or Ag that is beyond divalent, the gap in r²SCAN was typically 45 to 65% narrower than HSE06's, which may itself be too wide."], "caution": "Some of these results are doubtful; see the notes after them.", "structure": {"cell": {"a": 5.605, "b": 7.595, "c": 9.42}, "sites": [["Ca", "4a", 0.0187, 0.2069, 0.1702], ["Cu", "4a", 0.2481, 0.7498, 1], ["As", "4a", 0.0182, 0.5564, 0.695], ["O", "4a", 0.0019, 0.1394, 0.4171], ["O", "4a", 0.0022, 0.3538, 0.6027], ["O", "4a", 0.0803, 0.7128, 0.5753], ["O", "4a", 0.2456, 0.4606, 0.3022], ["O", "4a", 0.2476, 0.9308, 0.2314]], "relaxed_in": "r²SCAN", "starting_structure": "a calculated one from the Alexandria database"}, "values": {"refractive_index_at_long_wavelengths": 2.14, "electronic_permittivity": 4.58, "refractive_index_at_589_nm": 2.37, "refractive_index_at_589_nm_by_polarisation": {"along a": 2.6, "along b": 2.17, "along c": 2.3}, "birefringence_at_long_wavelengths": 0.335, "birefringence_at_589_nm": 0.431, "abbe_number": null, "onset_of_direct_absorption_at_1_per_μm_eV": 2.57, "onset_above_band_gap_eV": 0.2, "onset_of_direct_absorption_at_10_per_μm_eV": 2.88, "direct_absorption_at_589_nm_per_μm": 0, "efficiency_of_an_ideal_solar_cell_0.5_μm_thick_by_direct_absorption_percent": 10.2}, "ground_state": {"method": "r²SCAN", "program": "dft", "energy_above_hull_meV_per_atom": 71, "magnetic_order": "none"}, "notes_on_the_results": {"notes": ["The shift to HSE06's gap, of 1.70 eV, is probably set by d or f levels. It would then be false for the other transitions, and this spectrum far from the real one.", "Every transition is moved up by 1.70 eV, which makes the least direct gap 2.54 eV, as in HSE06. The band gap in HSE06 is 2.37 eV, and without phonons nothing is absorbed between the two.", "The transition across r²SCAN's least direct gap, at Γ, is forbidden or nearly so: its Kane energy 2|p|²/m is under 0.01 eV. No transition at that point up to 3.0 eV higher has a mean Kane energy of 1 eV.", "The polarisations' onsets lie close together: their spread, from where one reaches 1 per μm to where all do, is 0.02 eV.", "Up to 10 eV, the mean ε₂, smoothed by 0.1 eV, has 5 peaks, of which the lowest in energy and the most prominent are 6.3 at 3.1 eV, 6.0 at 3.8 eV, 1.6 at 6.4 eV and 2.3 at 8.6 eV.", "The mean index rises by 0.3680 from 656 to 486 nm, for an Abbe number of 3.7, which doesn't count, since the crystal absorbs at or near those wavelengths.", "Sunlight (AM1.5G) offers 7.8 mA/cm² above the band gap of 2.37 eV, of which a film 500 nm thick on a mirror, with no reflection at its front, absorbs 5.4 by direct transitions. With only the radiative loss of a perfect absorber with that gap, a film's efficiency would be 10.2%. That is as uncertain as the absorption near the edge.", "The shift exceeds the gap that it corrects, so the strength of the absorption near the edge is uncertain. Local fields, which are strong in a molecule or a molecular ion, would lower the index most along its bonds, and can halve the birefringence.", "If this gap lies between the filled and the empty d levels of Cu, HSE06 may overstate it, since in pyrite it sets such levels over 1 eV farther apart than GW does (Zhang and Jiang, 2021, Front. Chem. 9, 747972). The onsets would then be too high, and the index too low.", "In hindsight, the test on AgO probably shows no error of HSE06's."], "on_the_method": {"known_error": "In our test on pyrite, in which so large a shift was set by d levels, this method put the edge of absorption over 1 eV too high."}}, "run_times": {"this_property": ["HSE06 single point with band energies (32 atoms, 54 k-points, bands at 7 k-points): 96 s on 32 vCPUs (Intel Xeon).", "r²SCAN single point with independent-particle optics (32 atoms, 90 k-points, 45-point k-mesh for the optics, 257 bands, k·p interpolation between the k-points): 96 s on 16 vCPUs (Intel Xeon).", "r²SCAN single point with independent-particle optics (32 atoms, 90 k-points, 1 k-point for the optics, 61 empty bands): 61 s on 16 vCPUs (Intel Xeon).", "Together these used 93 vCPU-minutes."]}}